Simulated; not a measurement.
{"formula": "Hf2Ni2AlSb", "space_group": "I-42d", "property": "piezoelectric response", "method": {"name": "r²SCAN, from the Berry phases and stresses of strained cells, the Born charges and the vibrations at Γ, at 0 K", "program": "dft", "known_error": "In our tests of r²SCAN on three crystals like wurtzite, d₃₃ was 2 to 20% from the measured one, and a soft crystal's coefficients, or those whose electrons' and atoms' parts largely cancel, can be much further off."}, "notes": ["The coefficients are the independent ones of one domain, in Voigt's notation, with x along a and y in the plane of a and b. e is for a held strain, and d for a free crystal. Both change sign in the inverted crystal.", "The values leave out spin–orbit coupling.", "The remaining notes are on the crystal's structure and ground state.", "In an intermetallic compound, boride, carbide or silicide of a transition metal, the gap in r²SCAN can be too wide as well as too narrow."], "structure": {"cell": {"a": 5.984, "c": 11.969}, "sites": [["Hf", "8c", 0, 0, 0.2436], ["Ni", "8d", 0.2467, 0.25, 0.125], ["Al", "4a", 0, 0, 0], ["Sb", "4b", 0, 0, 0.5]], "relaxed_in": "r²SCAN", "starting_structure": "a calculated one from the Open Quantum Materials Database"}, "values": {"largest_longitudinal_e_C_per_m2": 0.26, "largest_longitudinal_d_pC_per_N": 1.6, "largest_shear_d_pC_per_N": 2.9, "size_of_hydrostatic_d_pC_per_N": 0.0, "largest_longitudinal_g_mV_m_per_N": 7.3, "largest_thickness_coupling_k2_percent": 0.1, "largest_shear_thickness_coupling_k2_percent": 0.3, "largest_clamped_film_e31f_C_per_m2": 0.26, "largest_harvesting_figure_GPa": 0.32, "e_C_per_m2": {"e14": -0.24, "e36": -0.21}, "d_pC_per_N": {"d14": -2.9, "d36": -2.6}, "elastic_constants_GPa": {"C11": 268, "C12": 77.8, "C13": 75.6, "C33": 262, "C44": 83.0, "C66": 83.1}}, "ground_state": {"method": "r²SCAN", "program": "dft", "energy_above_hull_meV_per_atom": 0, "magnetic_order": "none"}, "notes_on_the_results": {"notes": ["The longitudinal e is largest in size along (x, y, z) = (0.58, 0.58, 0.58), at −0.26 C/m². Of that, +0.08 comes from the electrons with the atoms held, and −0.34 from the atoms' shifts.", "A plate's most nearly longitudinal thickness vibration has a coupling k² of up to 0.1%, with the plate's normal along (x, y, z) = (0.58, 0.58, 0.58). Along it, the static permittivity with the cell held is 24.6, and the stiffness against stretching is 250 GPa. A shear thickness vibration's k² is up to 0.3%, with the normal along the lattice's [110]. Its motion is along (x, y, z) = (0.00, 0.00, 1.00), with an e of 0.24 C/m² in size and a stiffness at zero field of 83.0 GPa. The static permittivity along that normal is 24.6.", "In a film that its substrate holds in the plane, the transverse coefficient e₃₁,f, which is the charge on its faces for a stretch in the plane, is up to 0.26 C/m² in size, with the film's normal along (x, y, z) = (0.39, 0.83, 0.40). With that normal, e₃₁,f is +0.26 C/m² for a stretch along (x, y, z) = (−0.70, −0.01, 0.71), against +0.04 for one across that. Of the +0.26, −0.08 comes from the electrons with the atoms held, and +0.34 from the atoms' shifts, to which the vibration at 201 cm⁻¹ (51% Ni, 30% Hf and 17% Sb, by kinetic energy) gives +0.20. The harvesting figure e₃₁,f²/ε is up to 0.32 GPa, with the normal along (x, y, z) = (0.39, 0.83, 0.39), where the film's relative permittivity is 24.6.", "In size, the largest longitudinal d is 1.6 pC/N, along (x, y, z) = (0.58, 0.58, 0.58). The largest voltage coefficient g of a plate with electrodes on its faces, which is d over the free crystal's permittivity, both along its normal, is 7.3 mV m/N, along (x, y, z) = (0.58, 0.58, 0.58). The largest shear coefficient of any cut is 2.9 pC/N in size, with the field along a, and the shear in the plane normal to the field. The crystal isn't polar, so an equal pressure on all sides gives no polarisation."]}, "run_times": {"this_property": ["r²SCAN DFPT Γ-point phonons, permittivity and Born charges with their ground state (12 atoms, 200 k-points, further k-points of its own for the field's response): 2.0 min on 16 vCPUs (AMD EPYC).", "r²SCAN single point with Berry-phase polarisation (12 atoms, 8×8×8 k-mesh): 69 s on 4 vCPUs (Intel Xeon).", "r²SCAN single point with Berry-phase polarisation, 4 runs (12 atoms, 8×8×8 k-mesh): 24 to 87 s each on 16 vCPUs (Intel Xeon), summing to 3.7 min.", "Together these used 96 vCPU-minutes."]}}